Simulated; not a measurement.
{"formula": "BN", "space_group": "P6_3/mmc", "property": "point defect", "of": {"defect": "interstitial Zn"}, "method": {"name": "DD-RSH-CAM supercell at one k-point, with the atoms relaxed from where r²SCAN+rVV10 left them after a search in PBEsol, and corrected for its size, with r²SCAN+rVV10's changes of energy in a larger supercell of 200 atoms", "program": "VASP 6.6.1, with our DFT code for the band gap and the permittivities, and pydefect 0.10.1 for the correction", "known_error": "This sort of defect wasn't checked systematically, but donors' levels deeper than 0.1 eV were 0.4 eV from measured ones on average, and anion vacancies' 0.2 eV; those tests had no larger supercell and no relaxation in the hybrid. This method failed a later check on impurities of many sorts, though it would have passed without the cases in Ge. It missed 6 of 24 measured levels, and we allowed at most a fifth. With each missed one put at a band edge, it was off by 19% of the gap on average, and a guess of mid-gap by 28%. That leaves out 82 more, which it hadn't settled or hadn't been run for. Of the 17 in hosts other than Ge it missed 3, and was off by 14%, against that guess's 25%."}, "notes": ["Charges from +2 to −2 were calculated, in a supercell of 96 atoms whose images lie 9.9 Å apart. There, at one mean-value k-point, away from Γ, VASP relaxed eight defect structures with PBEsol, and then, with r²SCAN+rVV10, the best at each charge that the defect held. A relaxation stops, often at its first step in the second functional, once it is predicted to gain under 4 meV more in the first or 8 meV in the second, and that gain is counted. One that runs out of steps may have up to 50 meV left. The size correction (after Kumagai and Oba) uses a static permittivity of 3.2 to 6.3 by axis.", "Each charge's spin was chosen at a k-point that splits degenerate levels, and in PBEsol unless another came close there, so a higher one may be the true one. Only its likeliest places were calculated, so a lower one may have been missed. Only the nearest neighbours are listed, so longer bonds may be left out.", "The remaining notes are on the crystal's structure and ground state.", "The gap in r²SCAN+rVV10 is typically 20 to 30% too narrow, by our tests."], "structure": {"cell": {"a": 2.501, "c": 6.526}, "sites": [["B", "2c", "1/3", "2/3", 0.25], ["N", "2d", "1/3", "2/3", 0.75]], "relaxed_in": "r²SCAN+rVV10", "starting_structure": "a measured one from the Crystallography Open Database"}, "values": {"host_band_gap_eV": 6.74, "stable_charges": null, "transition_levels": [{"charges": "+2/+1", "above_valence_band_eV": 3.14, "below_conduction_band_eV": 3.6}, {"charges": "+1/0", "above_valence_band_eV": 3.78, "below_conduction_band_eV": 2.96}, {"charges": "0/-1", "above_valence_band_eV": 6.2, "below_conduction_band_eV": 0.54}]}, "ground_state": {"method": "r²SCAN+rVV10", "program": "our DFT code", "energy_above_hull_meV_per_atom": 0, "magnetic_order": "none"}, "notes_on_the_results": {"notes": ["VASP then relaxed the perfect cell and five of the defect's structures in DD-RSH-CAM, on the same lattice but without dispersion forces. The perfect cell's atoms hardly moved. The valence-band top is the perfect cell's highest level, moved by r²SCAN's step from its k-point to the true top, and the gap of 6.7 eV is DD-RSH-CAM's by our DFT code. DD-RSH-CAM's share of exact exchange falls from 100% at short range to 26% at long range, which is the inverse of the crystal's electronic permittivity, and is half way between at 0.3 Å.", "With r²SCAN+rVV10, VASP also relaxed the states that are stable or nearly so in a larger supercell, of 200 atoms whose images lie 12.5 Å apart, and corrected them likewise. That changed their energies by 0.00 eV at +2, −0.06 eV at +1, −0.09 eV at 0 and −0.10 eV at −1. DD-RSH-CAM wasn't run in that cell, and its energies at those charges are given the same changes.", "The charge −2 wasn't run in the larger supercell, and so has no change. With the nearest other charge's change instead, some of the results would differ. That leaves the list of stable charges unsettled.", "As the Fermi level rises through the gap, the defect's charge seems to go from +2 to +1, then 0, then −1. (+2/+1) lies 3.14 eV above the valence-band top and 3.60 eV below the conduction-band bottom. (+1/0) lies 3.78 eV above the valence-band top and 2.96 eV below the conduction-band bottom. (0/−1) lies 6.20 eV above the valence-band top and 0.54 eV below the conduction-band bottom.", "Counting from the valence-band top, the study from r²SCAN+rVV10's energies, in HSE06's gap of 5.5 eV, has (+2/+1) at 2.17 eV; (+1/0) at 2.75 eV; (0/−1) at 5.27 eV. That puts (+2/+1) 3.34 eV, (+1/0) 2.77 eV and (0/−1) 0.25 eV below HSE06's conduction-band bottom.", "At a charge of +2, it has 6 N at 2.25 Å and 6 B at 2.36 Å. At a charge of +1, with one unpaired electron and 60% of the atoms' spin on one Zn, it has 6 N at 2.45 Å and 6 B at 2.49 Å. At a charge of 0, it has 6 B at 2.50 to 2.59 Å and 6 N at 2.58 to 2.64 Å. At a charge of −1, with one unpaired electron and 65% of the atoms' spin on two B and one Zn, it has 6 B at 2.21 to 2.57 Å and 6 N at 2.58 Å.", "The defect's own relaxation in DD-RSH-CAM gained 0.01 eV at +2, 0.01 eV at +1, 0.02 eV at 0, 0.04 eV at −1 and 0.05 eV at −2.", "No figures are given for its capture of an electron at a charge of +2, since this study doesn't settle them.", "The functionals r²SCAN+rVV10 and HSE06 agree that this defect can turn positive (a donor level) or negative (an acceptor level), and that it is stable at a charge of +2, +1, 0 and −1. A level counts here however deep it is, and needn't dope the crystal. The defect has no settled list of charges in DD-RSH-CAM. Of the levels that can be compared, (+2/+1) differs most: r²SCAN+rVV10, HSE06 and DD-RSH-CAM put it 39%, 42% and 47% of the way up their gaps, and differ by 8% of the gap. These results aren't independent: each hybrid starts from r²SCAN+rVV10's structures and spins and tries no other charge, and r²SCAN+rVV10 takes HSE06's band edges."]}, "run_times": {"this_property": ["Our DFT code, r²SCAN DFPT permittivity and Born charges with their ground state (4 atoms, 324 k-points, further k-points of its own for the field's response): 16 s on 4 vCPUs (Intel Xeon).", "Our DFT code, RPA@r²SCAN dielectric matrix at one q-point with its ground state (4 atoms, 18 k-points, 317 empty bands, 150 eV screening cutoff): 2 s on 4 vCPUs (AMD EPYC).", "Our DFT code, DD-RSH-CAM single point (4 atoms, 192 k-points): 3 s on 16 vCPUs (AMD EPYC).", "Our DFT code, DD-RSH-CAM's screened stand-in single point with band energies (4 atoms, 192 k-points, bands at 6 k-points): 11 s on 16 vCPUs (AMD EPYC).", "Our DFT code, r²SCAN single point, 2 runs (4 atoms): 3 s (324 k-points) and 7 s (1,350 k-points) on 4 vCPUs.", "Our DFT code, r²SCAN single point with band energies, 4 runs (4 atoms): from 2 s (720 k-points, bands at 4 k-points) to 4 s (324 k-points, bands at 140 k-points) on 4 vCPUs, summing to 12 s.", "Our DFT code, HSE06 single point with band energies (4 atoms, 192 k-points, bands at 6 k-points): 12 s on 16 vCPUs (AMD EPYC).", "Our DFT code, r²SCAN DFPT Γ-point phonons, permittivity and Born charges with their ground state (4 atoms, 324 k-points, further k-points of its own for the field's response): 8 s on 4 vCPUs (Intel Xeon 6975P-C).", "pydefect, finite-size charge corrections, 20 runs: 2 to 4 s each on 4 vCPUs, summing to 47 s.", "Its runs, timed or not, include those on the perfect crystal, and the semilocal search for the defect's structures."]}}